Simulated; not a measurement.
{"material": "amorphous Al₅₁Hf₂₄Si₁₆Nb₉ oxide", "family": "amorphous high-κ oxides", "design": {"base": "Al", "second": "Si", "second_percent": 16, "third": "Hf", "third_percent": 24, "fourth": "Nb", "fourth_percent": 9, "nitrogen": 0}, "nominal_atomic_percent": {"Al": 18.28, "Hf": 8.6, "Nb": 3.23, "O": 64.16, "Si": 5.73}, "method": "One cell of this glass, which learned potentials quenched from the melt and DFT then relaxed. One cell's values scatter about the glass's. Springs kept the hot anions from pairing. So fast a quench leaves more disorder than a real glass has, and the composition may really crystallise or unmix. VASP then calculated the cells in r²SCAN+rVV10 at one k-point, without spin. A cell counts as relaxed if no force is over 0.15 eV/Å. A learned potential proposes how the ions follow a strain or a field, and directions in which it slides are pinned. That can leave one cell's modulus a fifth too high. The moduli are Voigt's averages, an upper bound. Neighbours are counted within 1.32 times the cation's usual distance to its three nearest anions, and their means are over the cations. The mean bond length averages each kind of bond's median. The formation energy is from the elements' crystals and molecules, whose runs had their own cutoff and k-meshes, with no correction. The electrons' responses are plain r²SCAN's. The spectrum is of independent electrons on a finer mesh, with the empty bands raised by HSE06's shift. Tauc's line is fitted where α is 30,000 to 200,000 per cm, and no gap is given where it ends well below the cells' lowest transitions. The index is at 633 nm, from ε∞ in a finite field, with that spectrum's dispersion.", "check_against_measurements": {"summary": "Against measurements on dense films and bulk glasses of oxides and oxynitrides, this method's mean error, and its root-mean-square error in a change, were: density 1% low and 5% (45 cases); Young's modulus 18% low and 21% (29 cases); index 1% high and 3% (34 cases); dielectric constant κ 3% low and 37% (76 cases); Tauc gap 13% low and 23% (31 cases, and 1 with no value). Over amorphous materials of all sorts, they were 1% high and 2% for 50 bond lengths, and 1% high and 13% for 53 coordination numbers. No formation energy or thermal conductivity was compared.", "properties": {"density": {"bar": "met", "least_change_taken_as_resolved": "12%"}, "Young's modulus": {"bar": "missed, with an error in a change of 21% (23% among films), against a bar of 11% and 64% for predicting no change", "least_change_taken_as_resolved": "26%"}, "refractive index": {"bar": "missed, with an error in a change of 4.1% among films, against a bar of 3.5% and 19% for predicting no change", "least_change_taken_as_resolved": "7%"}, "dielectric constant κ": {"bar": "missed, with an error in a change of 37% (45% among films), against a bar of 15% and 90% for predicting no change", "least_change_taken_as_resolved": "57%"}, "Tauc gap": {"bar": "missed, with an error in a change of 23%, against a bar of 9% and 39% for predicting no change", "least_change_taken_as_resolved": "26%"}, "mean bond length": {"bar": "missed, with an error in a change of 2.7% among films, against a bar of 2% and 22% for predicting no change", "least_change_taken_as_resolved": "4%"}, "mean coordination number": {"bar": "missed, with an error in a change of 13% (15% among films), against a bar of 10% and 69% for predicting no change", "least_change_taken_as_resolved": "17%"}}}, "atoms_in_the_cell": {"Al": 19, "Hf": 9, "Nb": 3, "O": 66, "Si": 6}, "density_g_per_cm3": 4.794, "youngs_modulus_gpa": 113.958, "mean_coordination": 4.892, "mean_bond_length_angstrom": 1.877, "formation_energy_ev_per_atom": -3.238, "bulk_modulus_gpa": 88.504, "shear_modulus_gpa": 44.328, "failures": [], "structure_from_the_learned_potential": {"cubic_cell_side_angstrom": 10.789, "positions_angstrom": {"Al": [[3.112, 4.976, 3.625], [3.165, 2.313, 4.576], [0.274, 8.948, 4.427], [5.032, 7.337, 3.209], [4.48, 5.959, 0.78], [6.841, 8.481, 5.295], [5.035, 3.22, 1.848], [5.195, 5.892, 6.014], [10.296, 2.335, 10.702], [3.332, 1.59, 7.981], [9.158, 3.72, 2.312], [2.374, 10.45, 5.325], [8.673, 9.262, 2.565], [7.672, 4.207, 4.844], [4.164, 8.861, 10.569], [7.161, 3.928, 0.25], [9.142, 5.631, 9.407], [3.187, 9.734, 2.233], [5.232, 3.145, 6.61]], "Hf": [[8.119, 6.525, 3.133], [9.067, 2.855, 7.519], [0.334, 0.312, 7.496], [2.557, 4.664, 6.634], [0.189, 3.164, 4.888], [7.272, 7.822, 0.326], [9.733, 6.351, 6.469], [6.169, 0.498, 1.159], [0.557, 0.708, 2.576]], "Nb": [[3.422, 8.025, 7.485], [1.644, 5.566, 9.526], [8.419, 8.762, 8.236]], "O": [[1.946, 4.051, 8.463], [7.048, 3.287, 9.432], [6.069, 10.016, 5.436], [0.607, 10.235, 5.687], [8.854, 4.794, 7.882], [1.429, 7.604, 9.621], [2.771, 8.482, 0.897], [2.26, 0.398, 1.436], [0.04, 2.102, 6.561], [8.924, 3.193, 5.45], [6.461, 7.005, 2.113], [0.333, 4.912, 6.1], [1.124, 2.462, 0.679], [7.515, 1.681, 7.59], [9.831, 5.36, 2.522], [3.062, 5.433, 10.672], [5.972, 7.0, 4.699], [4.489, 4.714, 7.275], [2.15, 3.804, 4.818], [8.882, 7.713, 1.672], [7.815, 7.915, 6.648], [9.505, 7.151, 8.488], [5.15, 7.432, 0.044], [8.032, 8.438, 3.979], [1.521, 5.113, 2.935], [2.301, 6.447, 7.7], [4.096, 3.404, 3.372], [3.751, 9.154, 8.919], [6.863, 8.555, 9.235], [5.054, 7.329, 7.108], [3.943, 2.262, 0.912], [9.035, 9.201, 10.173], [6.251, 4.438, 5.76], [7.411, 9.739, 1.426], [0.348, 9.22, 0.877], [10.028, 0.668, 0.678], [10.689, 5.014, 9.935], [2.696, 1.415, 9.583], [6.596, 2.498, 1.358], [7.841, 5.808, 10.588], [10.163, 2.505, 3.071], [6.529, 0.689, 9.958], [1.504, 1.602, 4.148], [5.575, 4.615, 0.853], [0.507, 10.328, 9.327], [3.806, 0.6, 4.662], [0.825, 6.618, 0.988], [4.339, 8.867, 3.178], [8.502, 5.804, 5.008], [3.61, 5.812, 5.136], [5.816, 1.95, 5.418], [5.908, 0.649, 3.141], [2.376, 0.41, 7.095], [5.071, 2.054, 8.142], [10.577, 7.877, 5.79], [4.543, 10.186, 0.842], [3.431, 2.636, 6.422], [2.981, 8.882, 5.96], [9.224, 10.272, 7.556], [10.015, 10.128, 3.284], [0.274, 7.525, 3.355], [4.018, 6.07, 2.496], [7.655, 4.327, 3.08], [1.802, 9.863, 3.533], [10.141, 2.042, 8.998], [8.982, 3.371, 0.617]], "Si": [[1.303, 8.02, 0.377], [6.541, 1.851, 8.876], [2.553, 1.684, 0.363], [5.509, 0.544, 4.696], [10.315, 10.101, 10.561], [0.468, 6.202, 2.513]]}}, "structure_relaxed_by_dft": {"cubic_cell_side_angstrom": 10.786, "positions_angstrom": {"Al": [[3.139, 4.977, 3.499], [3.126, 2.338, 4.48], [0.331, 8.907, 4.418], [5.109, 7.327, 3.231], [4.552, 5.94, 0.748], [6.852, 8.516, 5.322], [5.106, 3.217, 1.836], [5.104, 5.972, 6.058], [10.307, 2.264, 10.728], [3.083, 2.003, 8.061], [9.177, 3.704, 2.315], [2.298, 10.593, 5.388], [8.654, 9.277, 2.602], [7.616, 4.236, 4.858], [4.231, 8.861, 10.635], [7.232, 3.915, 0.211], [9.241, 5.634, 9.4], [3.207, 9.681, 2.306], [5.165, 3.222, 6.564]], "Hf": [[8.238, 6.521, 3.146], [8.904, 2.816, 7.59], [0.276, 0.331, 7.496], [2.494, 4.67, 6.416], [0.081, 3.08, 4.938], [7.347, 7.815, 0.352], [9.736, 6.327, 6.497], [6.163, 0.504, 1.179], [0.569, 0.676, 2.595]], "Nb": [[3.186, 8.087, 7.695], [1.813, 5.384, 9.364], [8.403, 8.753, 8.255]], "O": [[2.176, 3.755, 8.357], [7.123, 3.242, 9.383], [6.098, 10.064, 5.449], [0.536, 10.223, 5.717], [8.861, 4.789, 7.9], [1.749, 7.556, 9.543], [2.844, 8.39, 0.964], [2.305, 0.371, 1.523], [10.665, 2.1, 6.622], [8.823, 3.187, 5.495], [6.557, 7.002, 2.164], [0.307, 4.839, 6.088], [1.121, 2.387, 0.779], [7.363, 1.605, 7.575], [9.912, 5.319, 2.522], [3.145, 5.379, 10.618], [5.918, 7.064, 4.801], [4.389, 4.779, 7.24], [2.003, 3.823, 4.585], [8.952, 7.749, 1.704], [7.797, 7.881, 6.678], [9.562, 7.159, 8.492], [5.226, 7.428, 0.077], [8.041, 8.435, 4.01], [1.697, 5.196, 2.598], [2.117, 6.309, 7.62], [4.115, 3.408, 3.325], [3.782, 9.238, 9.016], [6.865, 8.578, 9.277], [4.763, 7.335, 7.211], [3.994, 2.222, 0.952], [9.062, 9.122, 10.206], [6.202, 4.523, 5.771], [7.424, 9.749, 1.428], [0.487, 9.205, 0.8], [10.042, 0.605, 0.686], [0.053, 4.964, 9.756], [2.668, 1.391, 9.658], [6.676, 2.498, 1.348], [7.951, 5.794, 10.604], [10.142, 2.455, 3.083], [6.321, 0.732, 9.955], [1.464, 1.512, 4.265], [5.637, 4.587, 0.786], [0.49, 10.26, 9.277], [3.792, 0.624, 4.658], [0.691, 6.652, 0.816], [4.36, 8.83, 3.254], [8.505, 5.804, 5.031], [3.571, 5.783, 5.046], [5.807, 2.009, 5.417], [5.902, 0.689, 3.154], [2.257, 0.707, 7.103], [4.925, 2.244, 8.151], [10.611, 7.808, 5.744], [4.553, 10.157, 0.95], [3.404, 2.761, 6.232], [2.809, 9.036, 6.205], [9.135, 10.289, 7.588], [10.039, 10.09, 3.274], [0.358, 7.487, 3.31], [4.167, 6.041, 2.471], [7.691, 4.356, 3.084], [1.806, 9.837, 3.581], [10.071, 2.004, 9.029], [9.045, 3.374, 0.607]], "Si": [[1.419, 7.98, 0.296], [6.383, 1.868, 8.844], [2.583, 1.638, 0.436], [5.497, 0.588, 4.718], [10.344, 10.04, 10.553], [0.523, 6.212, 2.38]]}}, "run_times": ["melt and quench on the learned potential PET-MAD-S 1.6 (with VASP's single points, to correct its pressure), 6 runs (101 to 103 atoms): 5,442 to 5,612 s each on 4 vCPUs (AMD EPYC).", "r²SCAN+rVV10 relaxation in VASP, 6 runs (101 to 103 atoms): 413 to 745 s each on 16 vCPUs (AMD EPYC).", "r²SCAN response to a field in VASP, 4 runs (101 to 103 atoms): 1,507 to 1,905 s each on 16 vCPUs (AMD EPYC).", "r²SCAN+rVV10 force constants in VASP, 4 runs (101 to 103 atoms): 520 to 906 s each on 16 vCPUs (AMD EPYC).", "r²SCAN+rVV10 elastic constants in VASP, 6 runs (101 to 103 atoms): 662 to 1,101 s each on 16 vCPUs (AMD EPYC, Intel Xeon).", "HSE06 levels in VASP, 4 runs (101 to 103 atoms): 131 to 252 s each on 16 vCPUs (AMD EPYC, Intel Xeon).", "r²SCAN optical spectrum in VASP, 4 runs (101 to 103 atoms): 491 to 1,506 s each on 16 vCPUs (AMD EPYC, Intel Xeon)."]}